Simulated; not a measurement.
{"formula": "Mg2Au6Ga", "space_group": "P4_2/mnm", "property": "electric field gradients and quadrupole couplings", "method": {"name": "r²SCAN", "program": "dft", "known_error": "In our tests on 74 crystals, 83 quadrupole couplings of various elements lay typically 10% from the measured ones, and within 25% four times in five, though small ones can be far off."}, "notes": ["Spin–orbit coupling is left out, which can move the gradients at and beside Au. In our tests it moved some heavy elements' by next to nothing, and Bi's in Bi₂Se₃ by over half."], "caution": "Some of these results are doubtful; see the notes after them.", "values": {"sites": null}, "structure": {"cell": {"a": 8.443, "c": 4.315}, "sites": [["Mg", "4f", 0.3002, 0.3002, 0], ["Au", "4g", 0.3705, 0.6295, 0], ["Au", "8i", 0.0273, 0.6726, 0], ["Ga", "2a", 0, 0, 0]], "relaxed_in": "r²SCAN", "starting_structure": "a calculated one from the Alexandria database"}, "ground_state": {"method": "r²SCAN", "program": "dft", "energy_above_hull_meV_per_atom": 24, "magnetic_order": "none"}, "notes_on_the_results": {"notes": ["The gradients are for atoms at rest. Vzz is the tensor's principal value of largest size, in 10²¹ V/m², and η its asymmetry. C_Q is the size of eQVzz/h, for ¹⁹⁷Au, which has spin 3/2 and Q = +547 mb (Stone, IAEA, INDC(NDS)-0833, 2021). A site's number counts its element's sites in the structure's order. None is given as a value, since a gradient at Au didn't settle.", "The gradient at Au1 didn't settle, since its Vzz of about −1.89 changes by 0.55 on a coarser mesh of k-points.", "At Au2, Vzz = +5.90 at right angles to c and η = 0.37, so ¹⁹⁷Au has C_Q = 78.0 MHz and its NQR line at 39.9 MHz. A coarser mesh of k-points changes it by 10%.", "By Löwdin's projections, Au2's d orbitals hold 9.78 electrons, and dxy + dx²−y² − (dxz + dyz)/2 − dz² is 0.00, with z along the axis of Vzz. These counts move charge from anions to cations, so they compare only between sites with like neighbours, and to about 0.03 electron. A positive imbalance makes Vzz more positive, but uneven p orbitals, which aren't counted, often outweigh it.", "Vzz at other sites: Mg +0.34, Ga −3.32 (with η = 0.95, so of unsure sign).", "At another element's site that isn't called unsure, a coarser mesh of k-points may change the gradient by up to a quarter, or by 0.04 × 10²¹ V/m² where it is small."]}, "run_times": {"this_property": ["r²SCAN single point with electric field gradients, 2 runs (18 atoms, 800 eV cutoff): 26 s (300 k-points) and 63 s (648 k-points) on 16 vCPUs.", "r²SCAN single point (18 atoms, 300 k-points): 26 s on 16 vCPUs (Intel Xeon).", "Together these used 31 vCPU-minutes."]}}